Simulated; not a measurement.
{"formula": "BiOF", "space_group": "R-3m", "property": "band gap", "method": {"name": "HSE06, without phonons or spin–orbit coupling, but for the values that name the coupling", "program": "dft", "known_error": "In our tests on 56 compounds of Tl, Pb or Bi, HSE06 without spin–orbit coupling missed the measured gap by 0.5 eV on average, and was usually too wide."}, "notes": ["HSE06's band edges were sought on its k-mesh, at points where the ground state's bands lie at or near their edges, and where its own levels pointed to a narrower gap. So a place that symmetry doesn't fix is usually taken from those bands, and is only rough.", "The change that spin–orbit coupling makes to the gap is from HSE06 made self-consistent with it.", "In our tests on 16 gaps under 4 eV, HSE06 with the coupling was 0.2 eV narrower than measured on average, and it can be 1 eV narrower in an ionic crystal.", "Coordinates of k are in the reciprocal axes of the conventional cell."], "caution": "The crystal's structure or ground state is in some doubt; see the notes after the results.", "structure": {"cell": {"a": 3.985, "c": 20.259}, "sites": [["Bi", "6c", 0, 0, 0.2386], ["O", "6c", 0, 0, 0.1287], ["F", "6c", 0, 0, 0.3798]], "relaxed_in": "r²SCAN", "starting_structure": "a calculated one from the Open Quantum Materials Database"}, "values": {"band_gap_eV": 4.27, "gap_type": "indirect", "valence_top_at": "Γ", "conduction_bottom_at": "near k = (0.33, 0, 1.37)", "least_direct_gap_eV": 4.43, "least_direct_gap_at": "zone-boundary point k = (0, 0.5, 1)", "band_gap_with_spin_orbit_eV": 3.94, "least_direct_gap_with_spin_orbit_eV": 4.09}, "measured": ["Measured on BiOF (P4/nmm): band gap 3.64 eV (optical gap).", "Measured on BiOF (P4/nmm): band gap 3.6 eV (approximate value).", "Measured on BiOF (P4/nmm): band gap 3.93 eV (powder, diffuse reflectance).", "Measured on BiOF (P4/nmm): band gap 3.4 eV.", "Measured on BiOF (P4/nmm): optical gap 3.67 eV (from a Tauc plot for an indirect gap, at an unstated temperature, by diffuse reflectance, on a powder)."], "ground_state": {"method": "r²SCAN", "program": "dft", "energy_above_hull_meV_per_atom": 32, "band_gap_eV": 3.53, "band_gap_with_spin_orbit_eV": 3.17, "magnetic_order": "none"}, "notes_on_the_results": {"notes": ["The remaining notes are on the crystal's structure and ground state.", "The crystal lies 32 meV per atom above another structure of this formula, one built by analogy with a form of ScOF, in space group Pbcm.", "Another structure of this formula, a measured one (COD 1008842) in space group P4/nmm, lies 30 meV per atom below the crystal."]}, "run_times": {"this_property": ["HSE06 single point with band energies, 2 runs (6 atoms): 13 s (64 k-points, bands at 4 k-points) and 15 s (49 k-points, bands at 3 k-points) on 16 vCPUs (Intel Xeon).", "HSE06+SOC single point with band energies (6 atoms, 49 k-points, bands at 3 k-points): 16 s on 16 vCPUs (AMD EPYC).", "Together these used 12 vCPU-minutes."]}}